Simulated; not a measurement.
{"formula": "Cd0.25Mg0.75Se", "space_group": "P6_3mc", "property": "random alloy", "of": {"alloy": "Cd1-xMgxSe", "x": 0.75}, "method": {"name": "r²SCAN+rVV10 on a special quasirandom cell of 88 atoms, at 0 K and without the entropy of mixing; the gap is HSE06's without spin–orbit coupling, self-consistent on one k-point, plus what a dense mesh adds in the end members, and with degenerate band edges averaged", "program": "The DFT code, and icet 4.0 for the arrangement", "known_error": "In our tests on 14 alloys of tetrahedral semiconductors, the gap (with spin–orbit coupling, where that was calculated) was on average 0.2 eV narrower than the measured one (mostly at low temperature); outside the nitrides the bowing was on average 0.1 eV off, and usually too small; and six alloys' interaction parameters lay on average 0.03 eV from those fitted to phase diagrams, usually above."}, "notes": ["The gap with spin–orbit coupling is HSE06's, less the 0.11 eV that the coupling takes from the end members' gaps in r²SCAN+rVV10, in proportion.", "The distances are means over each shared site's 4 nearest atoms.", "The formation energy is relative to hcp Cd, hcp Mg and trigonal Se."], "structure": {"cell": {"a": 4.233, "c": 6.864}, "sites": [[{"Cd": 0.25, "Mg": 0.75}, "2b", "1/3", "2/3", 0], ["Se", "2b", "1/3", "2/3", 0.3774]], "relaxed_in": "r²SCAN+rVV10", "starting_structure": "one between the relaxed CdSe and MgSe, both begun in the structure of CdSe, which is a measured one from the Crystallography Open Database"}, "values": {"band_gap_eV": 3.04, "band_gap_with_spin_orbit_eV": 2.93, "gap_type": "direct", "valence_top_at": "Γ", "conduction_bottom_at": "Γ", "bowing_at_this_x_eV": 0.65, "end_members_gaps_in_this_structure_eV": {"CdSe": 1.58, "MgSe": 3.68}, "mixing_energy_meV_per_atom": 1.8, "interaction_parameter_eV_per_shared_site": 0.02, "formation_energy_eV_per_atom": -1.271, "density_g_per_cm3": 3.91, "volume_Å3_per_atom": 26.63, "volume_above_vegards_law_percent": 0.0, "mean_nearest_neighbour_distances_Å": {"Cd–Se": 2.64, "Mg–Se": 2.57}}, "ground_state": {"method": "r²SCAN+rVV10", "program": "dft", "energy_above_hull_meV_per_atom": 16}, "notes_on_the_results": {"notes": ["Among measured and predicted phases the hull is of MgSe (Fm-3m) and CdSe (P6_3mc), and lies 14 meV per atom below the end members in this structure, from which the mixing energy is taken.", "The structure is the supercell's average, in CdSe's symmetry, and the atoms lie up to 0.11 Å from its sites. A learned potential took the relaxation's first steps, and DFT finished it.", "Another structure of this formula, one built by analogy in space group P-43m, lies 3 meV per atom above the crystal, which counts as a tie, and has nearly the same volume."]}, "run_times": {"this_property": ["r²SCAN+rVV10 single point, 6 runs (4 atoms): from 4 s (486 k-points) to 23 s (144 k-points, spin-polarised) on 4 vCPUs, summing to 66 s.", "r²SCAN+rVV10 relaxation, 2 runs (4 atoms, 4 steps): 9 s (144 k-points) and 16 s (108 k-points) on 4 vCPUs.", "r²SCAN+rVV10 relaxation (88 atoms, 2×2×2 k-mesh, 3 steps): 6.1 min on 16 vCPUs (AMD EPYC).", "r²SCAN+rVV10 single point with band energies, 6 runs (4 atoms): from 3 s (144 k-points, bands at 3 k-points) to 8 s (108 k-points, bands at 64 k-points) on 4 vCPUs, summing to 32 s.", "r²SCAN+rVV10 single point with band energies (88 atoms, 1 k-point, bands at 1 k-point): 69 s on 16 vCPUs (AMD EPYC).", "The learned potential PET-MAD, first guess at the structure, which DFT may not use (4 atoms): 10 s on 4 vCPUs (Intel Xeon).", "The learned potential PET-MAD, relaxations of the shaken end members, with the choice of their supercell (88 atoms): 29 s on 4 vCPUs (Intel Xeon).", "HSE06 single point with band energies, 4 runs (4 atoms, bands at 2 k-points): from 14 s (22 k-points) to 38 s (196 k-points) on 16 vCPUs (AMD EPYC), summing to 1.7 min.", "icet and the learned potential PET-MAD, search for a special quasirandom structure, and its relaxation to start DFT from (88 atoms): 30 s on 4 vCPUs (Intel Xeon).", "r²SCAN+rVV10+SOC single point with band energies, 2 runs (4 atoms, 22 k-points, bands at 2 k-points): 12 to 16 s each on 4 vCPUs (AMD EPYC).", "HSE06 single point with unfolded bands (88 atoms, 1 k-point, bands at 1 k-point): 19 min on 32 vCPUs (AMD EPYC).", "Together these used 13 vCPU-hours.", "Its runs, timed or not, include those on its pure end members."]}}